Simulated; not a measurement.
{"formula": "Ba3MgNb2O9", "space_group": "P-3m1", "property": "quasiparticle band gap", "method": {"name": "G₀W₀ from r²SCAN, without phonons or spin–orbit coupling, but for the values that name the coupling", "program": "dft", "known_error": "In our tests on 47 oxides of early transition metals, G₀W₀ from r²SCAN was nearly always too wide: by 0.3 eV on average against ten band gaps, and by 1.2 against 37 edges of absorption. With Ti, V or Cr that is probably partly because our basis is incomplete."}, "notes": ["For the gap with spin–orbit coupling, each band edge is moved as the coupling moves it in r²SCAN.", "Excitons absorb light below this gap: by some tens of meV in a covalent semiconductor, by up to several tenths of an eV in an oxide, and by 1 to 4 eV where molecular ions or separate groups, such as NO₂⁻ or VO₄³⁻, hold them.", "The DFT code gives the quasiparticle levels, and our own scripts extrapolate them in plane waves and k-points and interpolate them onto a denser mesh of k-points."], "values": {"band_gap_eV": 4.7, "gap_type": "indirect", "valence_top_at": "A", "conduction_bottom_at": "Γ", "least_direct_gap_eV": 4.89, "least_direct_gap_at": "Γ", "numerical_error_eV": 0.07, "quasiparticle_weight_at_valence_top": 0.75, "quasiparticle_weight_at_conduction_bottom": 0.8, "gap_between_the_same_states_in_r²SCAN_eV": 3.3, "gap_between_the_same_states_with_bare_exchange_eV": 13.4, "band_gap_with_spin_orbit_eV": 4.69, "least_direct_gap_with_spin_orbit_eV": 4.88}, "structure": {"cell": {"a": 5.785, "c": 7.1}, "sites": [["Ba", "1a", 0, 0, 0], ["Ba", "2d", "1/3", "2/3", 0.3331], ["Mg", "1b", 0, 0, 0.5], ["Nb", "2d", "1/3", "2/3", 0.8212], ["O", "3e", 0.5, 0, 0], ["O", "6i", 0.1718, 0.8282, 0.6745]], "relaxed_in": "r²SCAN", "starting_structure": "a measured one from the Crystallography Open Database"}, "ground_state": {"method": "r²SCAN", "program": "dft", "energy_above_hull_meV_per_atom": 0, "band_gap_eV": 3.3, "magnetic_order": "none"}, "notes_on_the_results": {"notes": ["On 36 k-points, with the screening and the empty bands cut off at 100 eV, G₀W₀'s gap is an unconverged 4.44 eV. Extrapolating the mesh, from 18 and 36 points, changes that by 0.00 eV. Extrapolating the basis, by runs with harder PAW files and cutoffs of up to 260 eV on a coarser mesh, and by a remainder that is fitted to higher cutoffs in small cells, changes it by +0.26 eV. The numerical error is about ±0.07 eV, mostly from the basis.", "Spin–orbit coupling changes r²SCAN's gap by under 0.02 eV."]}, "run_times": {"this_property": ["G₀W₀@r²SCAN quasiparticle energies with their ground state, 4 runs (15 atoms): from 18 s (2×2×2 k-mesh, 527 bands, 100 eV screening cutoff) to 71 s (2×2×2 k-mesh, 1,050 bands, 165 eV screening cutoff) on 4 vCPUs (AMD EPYC), summing to 2.5 min.", "G₀W₀@r²SCAN quasiparticle energies with their ground state, 2 runs (15 atoms): 15 s (36 k-points, 527 bands, 100 eV screening cutoff) and 58 s (2×2×2 k-mesh, 2,019 bands, 260 eV screening cutoff) on 16 vCPUs (AMD EPYC).", "r²SCAN single point with band energies (15 atoms, 4×4×4 k-mesh, bands at 8 k-points): 11 s on 4 vCPUs (AMD EPYC).", "r²SCAN+SOC single point with band energies (15 atoms, 4×4×4 k-mesh, with a search for the band edges over many further k-points): 9 s on 16 vCPUs (AMD EPYC).", "Together these used 33 vCPU-minutes."]}}